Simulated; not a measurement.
{"formula": "Ca5Sn3", "space_group": "P6_3/mcm", "property": "orbital make-up of the electronic states", "method": {"name": "r²SCAN, with Löwdin's projections of the states", "program": "our DFT code", "known_error": "In our tests on 61 crystals, our DFT code and VASP agreed within 0.05 eV on a centre and 1 point on a share nine times in ten, but another choice of orbitals often changes a share by 10 to 60% of itself, and typically moves a centre by 0.1 eV, or by 0.3 for an early metal's d and 0.7 for a metal's p."}, "notes": ["Our DFT code projects the states on free atoms' orbitals, made orthogonal by Löwdin's method, and our own script averages over energy, so counts and shares are approximate.", "A shell's centre is the mean energy of the middle 80% of its filled states, over all its element's atoms, and its marks are the means around their 10% and 90% points. Its count includes its share of the bonds, so a formally empty shell has one too.", "Energies are from the Fermi level, and states are counted down to −17 eV. A shell may have gaps between its marks, so its centre is a mean and needn't be a level. Weight in a distant band can pull a mark far out, and the centre too.", "Densities of states are of both spins, and are converged to about 5%, except beside narrow peaks and in dips. Those at the Fermi level are averaged over about 0.1 eV, so beside a steep edge they take in its tail.", "The rest of the states lies in shells that aren't named, such as most elements' outer s, or in no orbital, as between the atoms. Most metals' empty p shells aren't projected on, so their neighbours' counts and shares take in part of that weight.", "The empty d shell of Ca is projected on for the shares, and not for the counts.", "The d shell of Ca is wide enough to take in part of the neighbours' states, so its weight at the Fermi level can be too high.", "These states are calculated without spin–orbit coupling, which would split Sn 5p."], "caution": "The crystal's structure or ground state is in some doubt; see the notes after the results.", "values": {"filled_shells": {"Sn 5s": {"electrons_per_atom": 1.7, "centre_eV": -6.77, "lower_mark_eV": -7.4, "upper_mark_eV": -4.9}, "Sn 5p": {"electrons_per_atom": 4.1, "centre_eV": -1.29, "lower_mark_eV": -2.5, "upper_mark_eV": -0.3}}, "states_at_the_fermi_level_per_eV_per_atom": 0.76, "mean_states_per_eV_per_atom_in_ranges_from_the_fermi_level": {"−1.5 to 0 eV": 0.8, "−0.3 to 0 eV": 0.67, "0 to 0.3 eV": 0.65, "0 to 1.5 eV": 0.37}, "shares_at_the_fermi_level_percent": {"Sn 5p": 53, "Ca 3d": 41, "Sn 5s": 1, "the rest": 5}, "states_at_the_fermi_level_per_eV_per_atom_of_its_element": {"Ca 3d": 0.5, "Sn 5s": 0.011, "Sn 5p": 1.08}}, "structure": {"cell": {"a": 9.348, "c": 6.825}, "sites": [["Ca", "4d", "1/3", "2/3", 0], ["Ca", "6g", 0.2731, 0, 0.25], ["Sn", "6g", 0.6167, 0, 0.25]], "relaxed_in": "r²SCAN", "starting_structure": "a calculated one from the Open Quantum Materials Database"}, "ground_state": {"method": "r²SCAN", "program": "our DFT code", "energy_above_hull_meV_per_atom": 47, "magnetic_order": "none"}, "notes_on_the_results": {"notes": ["Within 1.5 eV of the Fermi level the density of states, per eV and atom and averaged over about 0.1 eV, is highest (1.15) at −0.95 eV. It stays above half of that from −1.58 to +0.18 eV, which reaches beyond those 1.5 eV. Within 1.5 eV of the Fermi level it is lowest (0.11) at +0.50 eV.", "The remaining notes are on the crystal's structure and ground state.", "Another structure of this formula, one from the Materials Project in space group I4/mcm, lies 41 meV per atom below the crystal."]}, "run_times": {"this_property": ["Our DFT code, r²SCAN single point with density of states, 2 runs (16 atoms, 5×5×5 k-mesh, 640-point k-mesh for the density of states): 44 to 49 s each on 16 vCPUs (Intel Xeon).", "Of these, the runs added for the analysis of the shells (methods run: r²SCAN) used 13 vCPU-minutes.", "Of these, the runs added for the analysis of the Fermi level (methods run: r²SCAN) used 12 vCPU-minutes.", "A calculation may also rest on runs that weren't added for it."]}}